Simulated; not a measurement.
{"conductor": "PtAl2 (fluorite)", "fault": "antiphase boundary on (0 1 1), with the vector 1/2[1 0 0]", "series": ["Planar faults in PtAl2 (fluorite)", "The antiphase boundary on (0 1 1), with the vector 1/2[1 0 0], in fluorite conductors"], "method_of_the_energies": "Plane-wave PAW DFT in our DFT code, at 0 K, without vibrations or spin–orbit coupling. The periodic cell has 54 atoms, and two faults about 19 Å apart, which an inversion makes alike. r²SCAN relaxed its atoms (to 0.015 eV/Å, on a coarser mesh, and without the program's test for saddles) and its third vector. The energies are single points on a mesh of 496 k-points in the whole zone, in 2 layers along the normal, with a Gaussian smearing of 0.15 eV extrapolated to none, and with the search for lower electronic states on. Those in PBEsol and RPBE are on r²SCAN's structures, scaled evenly to each method's own bulk volume. The plane waves fade out smoothly around 570 eV in r²SCAN, 450 eV in PBEsol and 450 eV in RPBE. The fault's energy is the excess over the perfect crystal, on the same k-points in the plane, so that much of their error cancels.", "method_of_the_resistance": "Landauer transmission at zero bias between two semi-infinite perfect crystals, from plane-wave PAW DFT in our DFT code, in r²SCAN, PBEsol, LAK (the meta-GGA of Lebeda, Aschebrock and Kümmel) and PBEsol+SOC (with spin–orbit coupling), all on one structure. The junction's potential comes from a slab of 72 atoms, with about 15 Å or more of each crystal, k-points that span 38 Å or more, a Gaussian smearing of 0.1 eV and no search for lower electronic states. The program then solved that slab again with Fermi–Dirac occupations at 300 K, on k-points that it chose for an error of 2% in the resistance (192 inequivalent ones in r²SCAN, where the table of runs counts the first run's). Each crystal's potential comes from a bulk run of its own. The plane waves fade out smoothly around 570 eV in r²SCAN, 330 eV in PBEsol, 570 eV in LAK and 330 eV in PBEsol+SOC. The conductance per area, G, is averaged over the electrons' energies at 300 K, with the atoms at rest, and is summed over 666 inequivalent k-points in r²SCAN, which the program refined. With G₁ and G₂ the perfect crystals' ballistic conductances, the specific resistance is 1/G − (1/G₁ + 1/G₂)/2, a formula that takes the arriving electrons' directions to be randomised. 1 fΩ m² is 10⁻¹⁵ Ω m². The junction is one fault of the periodic cell, cut midway to the next on each side, and not relaxed again.", "structure_found_by": "The crystal above a plane was moved by the vector. r²SCAN relaxed that from a shaken start, in its smallest repeat. So it's the sharp fault, with no search for a wider or rebuilt one.", "tests": "For four faults in Cu, Ru and NiAl, a cell about 1.5 times as long, on finer meshes, changed the energy by under 1% and the resistance by under 3%. On 15 ordered grain boundaries in 11 conductors, 25 Å of each crystal in the slab changed the resistance by at most 0.5%. As a second code, SIESTA with TBtrans repeated 21 of our smaller general boundaries and faults in PBEsol, on the same structures and by the same formula. Of those, 9 had guests, and all were drawn at random. Our DFT code's whole resistance differed from SIESTA's by a median 0.9%, and by at most 19%.", "lab_check": "We found no usable measurement of the resistance of a boundary or fault in such a compound. On elemental metals' clean boundaries this method missed its lab check, as in earlier studies, since real polycrystals resisted up to several times as much. These energies haven't been compared with measurements.", "geometry": {"r²SCAN_lattice_constants_A": [5.906, 5.906, 5.906], "further_slide_as_it_relaxed_A": 0.0}, "energy_J_m2": {"r²SCAN": 0.459, "PBEsol": 0.414, "RPBE": 0.449}, "resistance": {"r²SCAN": {"specific_resistance_fOhm_m2": 0.872, "conductance_per_fOhm_m2": 0.5036, "perfect_crystal's_ballistic_conductance_per_fOhm_m2": 0.898, "percent_of_channels_reflected": 43.9, "program's_estimate_of_the_k_sum's_error_in_the_conductance_percent": 1.3}, "PBEsol": {"specific_resistance_fOhm_m2": 0.8, "conductance_per_fOhm_m2": 0.5222, "perfect_crystal's_ballistic_conductance_per_fOhm_m2": 0.897, "percent_of_channels_reflected": 41.8, "program's_estimate_of_the_k_sum's_error_in_the_conductance_percent": 1.4}, "LAK": {"specific_resistance_fOhm_m2": 0.89, "conductance_per_fOhm_m2": 0.4997, "perfect_crystal's_ballistic_conductance_per_fOhm_m2": 0.9, "percent_of_channels_reflected": 44.5, "program's_estimate_of_the_k_sum's_error_in_the_conductance_percent": 1.1}, "PBEsol+SOC": {"specific_resistance_fOhm_m2": 0.919, "conductance_per_fOhm_m2": 0.479, "perfect_crystal's_ballistic_conductance_per_fOhm_m2": 0.855, "percent_of_channels_reflected": 44.0, "program's_estimate_of_the_k_sum's_error_in_the_conductance_percent": 1.4}}, "its_range_across_methods_as_percent_of_their_mean": 13.7, "resistivity_that_one_such_fault_across_a_line_every_10_nm_would_add_uOhm_cm": {"r²SCAN": 8.72, "PBEsol": 8.0, "LAK": 8.9, "PBEsol+SOC": 9.19}, "copper_by_the_same_methods": {"of": "the mean of six asymmetric high-angle grain boundaries", "specific_resistance_fOhm_m2": {"r²SCAN": 0.185, "PBEsol": 0.184, "LAK": 0.19}, "this_one's_over_that": {"r²SCAN": 4.7, "PBEsol": 4.3, "LAK": 4.7}}, "the_fault": {"about": "In r²SCAN, against the perfect crystal with as many atoms. An atom is disturbed if its dozen or so nearest neighbours lie, as a root mean square, over 0.26 Å from their places on either side, where one of the wrong element counts as missing.", "repeat's_area_A2": 24.7, "excess_volume_A3_per_A2": 0.06, "disturbed_atoms_per_nm2": 32.4, "thickness_of_their_layer_A": 6.3, "change_in_pairs_within_2.76_A_per_nm2": {"Al–Al": 0.0, "Al–Pt": 0.0, "Pt–Pt": 0.0}, "shortest_distances_A": {"Al–Al": {"here": 2.89, "in_the_bulk": 2.95}, "Al–Pt": {"here": 2.48, "in_the_bulk": 2.56}, "Pt–Pt": {"here": 2.92, "in_the_bulk": 4.18}}, "roomiest_hole's_distance_to_its_atoms_A": {"here": 2.57, "in_the_bulk": 2.56}}, "structure": {"repeat_in_the_plane_A": [[4.1758, 0.0, 0.0], [0.0, 5.9055, 0.0]], "lower_crystal": {"fills_the_heights_below_A": -1.044, "vectors_A": [[-4.1758, 0.0, 0.0], [0.0, -5.9055, 0.0], [2.0879, 2.9528, 2.0879]], "atoms_A": [["Al", 2.088, 4.429, 0.0], ["Al", 2.088, 1.476, 4.176], ["Pt", 2.088, 5.905, -2.088]]}, "atoms_between_A": [["Al", 2.088, 1.475, -0.002], ["Pt", 0.0, 2.953, 0.0], ["Al", 2.087, 4.431, 0.002], ["Al", 0.0, 4.436, 2.084], ["Al", -0.001, 1.474, 2.086], ["Pt", 2.087, 0.002, 2.091], ["Pt", -0.001, 2.956, 4.15], ["Al", 2.088, 1.477, 4.192], ["Al", 2.087, 4.437, 4.195], ["Al", 0.0, 4.407, 6.269], ["Al", 0.0, 1.51, 6.272], ["Pt", 2.088, 0.006, 6.28], ["Al", 2.088, 4.431, 8.27], ["Al", 2.088, 1.488, 8.271], ["Pt", 0.001, 2.96, 8.4], ["Pt", 2.089, 2.96, 10.447], ["Al", 0.002, 4.433, 10.576], ["Al", 0.002, 1.49, 10.577], ["Pt", 0.002, 0.009, 12.567], ["Al", 2.09, 4.411, 12.575], ["Al", 2.09, 1.514, 12.579], ["Al", 0.004, 1.484, 14.653], ["Al", 0.003, 4.444, 14.655], ["Pt", 2.091, 2.965, 14.697], ["Pt", 0.004, 0.013, 16.756], ["Al", 2.092, 4.447, 16.761], ["Al", 2.091, 1.485, 16.763], ["Al", 0.002, 1.49, 18.845], ["Pt", 2.089, 2.968, 18.847], ["Al", 0.001, 4.446, 18.849]], "upper_crystal": {"fills_the_heights_above_A": 19.891, "vectors_A": [[-4.1758, 0.0, 0.0], [0.0, -5.9055, 0.0], [2.0879, 2.9528, 2.0879]], "atoms_A": [["Al", 4.177, 4.445, 14.671], ["Al", 4.177, 1.492, 18.847], ["Pt", 4.177, 5.921, 12.583]]}}, "run_times": ["r²SCAN relaxation of the bulk, in our DFT code (3 atoms): 8 s on one H100.", "r²SCAN relaxation of the faulted cell, in our DFT code (54 atoms): 336 s on 16 vCPUs (Intel Xeon).", "r²SCAN single points of the grains' perfect crystals, in our DFT code, 2 runs (3 atoms): 18 to 91 s each on 16 vCPUs (Intel Xeon, Intel Xeon 6975P-C).", "r²SCAN single point of the bicrystal, in our DFT code (54 atoms): 362 s on 32 vCPUs (AMD EPYC).", "PBEsol relaxation of the bulk, in our DFT code (3 atoms): 13 s on 16 vCPUs (Intel Xeon).", "PBEsol single point of the bicrystal, in our DFT code (54 atoms): 735 s on 32 vCPUs (Intel Xeon).", "PBEsol single points of the grains' perfect crystals, in our DFT code (3 atoms): 31 s on 16 vCPUs (AMD EPYC).", "RPBE relaxation of the bulk, in our DFT code (3 atoms): 11 s on 16 vCPUs (AMD EPYC).", "RPBE single point of the bicrystal, in our DFT code (54 atoms): 219 s on 32 vCPUs (AMD EPYC).", "RPBE single points of the grains' perfect crystals, in our DFT code (3 atoms): 42 s on 16 vCPUs (Intel Xeon 6975P-C).", "r²SCAN transmission in our DFT code (72 atoms): 3,277 s on 32 vCPUs (AMD EPYC 9755).", "PBEsol transmission in our DFT code (72 atoms): 495 s on 32 vCPUs (AMD EPYC).", "LAK transmission in our DFT code (72 atoms): 2,479 s on 32 vCPUs (Intel Xeon).", "PBEsol+SOC transmission in our DFT code (72 atoms): 168 s on one H100."]}